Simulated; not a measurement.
{"formula": "MgCu5Au7", "space_group": "Imm2", "property": "Mössbauer parameters", "of": {"nucleus": "197Au"}, "method": {"name": "r²SCAN", "program": "dft", "known_error": "Those of linear gold(I) were 11 to 38% too small, and those of square-planar gold(III) up to 1.9 mm/s off, most of all where the measured one is near zero."}, "notes": ["Spin–orbit coupling is left out, which can move the gradients at and beside Au. In our tests it moved some heavy elements' by next to nothing, and Bi's in Bi₂Se₃ by over half."], "caution": "Some of these results are doubtful; see the notes after them.", "values": {"sites": {"Au1": {"isomer_shift_mm_per_s": null, "quadrupole_splitting_mm_per_s": 1.36, "Vzz_1e21_V_per_m2": 12.7, "asymmetry": 0.24, "Vzz_axis": "along c (towards a neighbouring Au)"}, "Au2": {"isomer_shift_mm_per_s": null, "quadrupole_splitting_mm_per_s": 1.42, "Vzz_1e21_V_per_m2": 13.4, "asymmetry": 0.17, "Vzz_axis": "along c (towards a neighbouring Mg)"}, "Au3": {"isomer_shift_mm_per_s": null, "quadrupole_splitting_mm_per_s": -1.24, "Vzz_1e21_V_per_m2": -11.6, "asymmetry": 0.19, "Vzz_axis": "along b"}, "Au4": {"isomer_shift_mm_per_s": null, "quadrupole_splitting_mm_per_s": -1.75, "Vzz_1e21_V_per_m2": -16.1, "asymmetry": 0.4, "Vzz_axis": "at 30° to its shortest bond (to Cu)"}, "Au5": {"isomer_shift_mm_per_s": null, "quadrupole_splitting_mm_per_s": -1.44, "Vzz_1e21_V_per_m2": -12.4, "asymmetry": 0.78, "Vzz_axis": "along c"}}}, "structure": {"cell": {"a": 5.168, "b": 8.826, "c": 8.989}, "sites": [["Mg", "2a", 0, 0, 0], ["Cu", "2b", 0, 0.5, 0.2623], ["Cu", "8e", 0.248, 0.2545, 0.2526], ["Au", "2a", 0, 0, 0.3474], ["Au", "2a", 0, 0, 0.6763], ["Au", "2b", 0, 0.5, 0.7384], ["Au", "4d", 0, 0.3115, 0.4965], ["Au", "4d", 0, 0.3299, 0.0075]], "relaxed_in": "r²SCAN", "starting_structure": "a calculated one from the Alexandria database"}, "ground_state": {"method": "r²SCAN", "program": "dft", "energy_above_hull_meV_per_atom": 54, "magnetic_order": "none"}, "notes_on_the_results": {"notes": ["The parameters are for atoms at rest. Velocities are for the γ ray of 77.3 keV. The splitting has the sign of eQVzz, for the ground level's tabulated quadrupole moment Q of +547 mb (Stone, IAEA, INDC(NDS)-0833, 2021). A site's number counts its element's sites in the structure's order.", "At Au1 the isomer shift comes out as +0.85 mm/s.", "At Au2 the isomer shift comes out as +2.30 mm/s.", "At Au3 the isomer shift comes out as +1.89 mm/s.", "At Au3, a coarser mesh of k-points changes the quadrupole splitting by 0.07 mm/s.", "At Au4 the isomer shift comes out as +1.85 mm/s.", "At Au5 the isomer shift comes out as +1.38 mm/s.", "By Löwdin's projections in the DFT code, Au1's d orbitals hold 9.80 electrons, and dxy + dx²−y² − (dxz + dyz)/2 − dz² is −0.03, with z along the axis of Vzz; Au2's d orbitals hold 9.79 electrons, and dxy + dx²−y² − (dxz + dyz)/2 − dz² is −0.03, with z along the axis of Vzz; Au4's d orbitals hold 9.78 electrons, and dxy + dx²−y² − (dxz + dyz)/2 − dz² is +0.03, with z along the axis of Vzz. These counts move charge from anions to cations, so they compare only between sites with like neighbours, and to about 0.03 electron. A positive imbalance makes Vzz more positive, but uneven p orbitals, which aren't counted, often outweigh it.", "The isomer shift is against a source in Pt, from the density at the nucleus by a straight line that is fitted to the measured shifts of 12 sites. It misses those by nearly a fifth of their range, so the shift isn't given as a value."]}, "run_times": {"this_property": ["r²SCAN single point with electric field gradients (13 atoms, 1,008 k-points): 94 s on 4 vCPUs (Intel Xeon).", "r²SCAN single point with electric field gradients on a coarser k-mesh as a check (13 atoms, 500 k-points): 2.5 min on 4 vCPUs (Intel Xeon).", "r²SCAN single point (13 atoms, 500 k-points): 52 s on 16 vCPUs (Intel Xeon).", "Together these used 30 vCPU-minutes."]}}